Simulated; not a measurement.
{"formula": "BaLa2Ge2S8", "space_group": "Cc", "property": "piezoelectric response", "method": {"name": "r²SCAN+rVV10, from the Berry phases and stresses of strained cells, the Born charges and the vibrations at Γ, at 0 K, with the response to a field in r²SCAN", "program": "dft", "known_error": "In our tests of r²SCAN on three crystals like wurtzite, d₃₃ was 2 to 20% from the measured one, and a soft crystal's coefficients, or those whose electrons' and atoms' parts largely cancel, can be much further off."}, "notes": ["The coefficients are the independent ones of one domain, in Voigt's notation, with x along a and y in the plane of a and b. e is for a held strain, and d for a free crystal. Both change sign in the inverted crystal.", "The remaining notes are on the crystal's structure and ground state.", "The gap in r²SCAN+rVV10 is typically 20 to 30% too narrow, by our tests."], "values": {"largest_longitudinal_e_C_per_m2": 0.28, "largest_longitudinal_d_pC_per_N": 12.7, "largest_shear_d_pC_per_N": 19.3, "size_of_hydrostatic_d_pC_per_N": 1.8, "largest_longitudinal_g_mV_m_per_N": 113, "largest_thickness_coupling_k2_percent": 1.3, "largest_shear_thickness_coupling_k2_percent": 3.7, "largest_clamped_film_e31f_C_per_m2": 0.32, "largest_harvesting_figure_GPa": 0.94, "e_C_per_m2": {"e11": 0.07, "e12": -0.04, "e13": -0.01, "e15": -0.13, "e24": 0.15, "e26": 0.08, "e31": -0.13, "e32": 0.12, "e33": -0.05, "e35": 0.14}, "d_pC_per_N": {"d11": 3.0, "d12": -1.7, "d13": -0.3, "d15": -12.6, "d24": 12.9, "d26": 7.4, "d31": -5.3, "d32": 4.6, "d33": -0.8, "d35": 14.1}, "elastic_constants_GPa": {"C11": 55.7, "C12": 30.1, "C13": 28.0, "C22": 63.6, "C23": 33.2, "C33": 83.8, "C44": 12.7, "C55": 11.1, "C66": 13.9, "C15": 3.2, "C25": 0.7, "C35": 1.2, "C46": -2.0}}, "structure": {"cell": {"a": 15.631, "b": 9.332, "c": 10.44, "beta": 118.52}, "sites": [["Ba", "4a", 0, 0.0735, 0], ["La", "4a", 0.1746, 0.4432, 0.4849], ["La", "4a", 0.3308, 0.0963, 0.9884], ["Ge", "4a", 0.0888, 0.2669, 0.7224], ["Ge", "4a", 0.2599, 0.2366, 0.2578], ["S", "4a", 0.0034, 0.4057, 0.7897], ["S", "4a", 0.0091, 0.2712, 0.4793], ["S", "4a", 0.1091, 0.0548, 0.8222], ["S", "4a", 0.1165, 0.3358, 0.1798], ["S", "4a", 0.2393, 0.3506, 0.796], ["S", "4a", 0.2626, 0.0134, 0.19], ["S", "4a", 0.33, 0.2366, 0.5006], ["S", "4a", 0.3367, 0.3661, 0.1636]], "relaxed_in": "r²SCAN+rVV10", "starting_structure": "a guess, made by putting other elements into another crystal's structure, and relaxing or resizing it with learned potentials"}, "ground_state": {"method": "r²SCAN+rVV10", "program": "dft", "energy_above_hull_meV_per_atom": 0, "magnetic_order": "none"}, "notes_on_the_results": {"notes": ["The longitudinal e is largest in size along (x, y, z) = (−0.75, 0.00, 0.66), at −0.28 C/m². Of that, −0.04 comes from the electrons with the atoms held, and −0.24 from the atoms' shifts, to which the vibration at 46 cm⁻¹ (54% Ba, 27% S and 11% Ge, by kinetic energy) gives −0.13.", "A plate's most nearly longitudinal thickness vibration has a coupling k² of up to 1.3%, with the plate's normal along (x, y, z) = (−0.82, 0.00, 0.57). Along it, the static permittivity with the cell held is 12.0, and the stiffness against stretching is 51 GPa. A shear thickness vibration's k² is up to 3.7%, with the normal along (x, y, z) = (−0.36, 0.44, 0.82). Its motion is along (x, y, z) = (0.88, 0.47, 0.04), with an e of 0.21 C/m² in size and a stiffness at zero field of 11.1 GPa. The static permittivity along that normal is 12.1.", "In a film that its substrate holds in the plane, the transverse coefficient e₃₁,f, which is the charge on its faces for a stretch in the plane, is up to 0.32 C/m² in size, with the film's normal along (x, y, z) = (−0.84, 0.14, 0.53). With that normal, e₃₁,f is +0.32 C/m² for a stretch along (x, y, z) = (0.54, 0.28, 0.79), against +0.23 for one across that. Of the +0.32, +0.06 comes from the electrons with the atoms held, and +0.26 from the atoms' shifts. The harvesting figure e₃₁,f²/ε is up to 0.94 GPa, with the normal along (x, y, z) = (−0.85, 0.14, 0.52), where the film's relative permittivity is 12.2.", "In size, the largest longitudinal d is 12.7 pC/N, along (x, y, z) = (−0.75, 0.00, 0.66). The largest voltage coefficient g of a plate with electrodes on its faces, which is d over the free crystal's permittivity, both along its normal, is 113 mV m/N, along (x, y, z) = (−0.77, 0.00, 0.64). The largest shear coefficient of any cut is 19.3 pC/N in size, with the field along (x, y, z) = (−0.34, 0.47, 0.81), and the shear in a plane that contains the field. The hydrostatic coefficient, which is the polarisation that an equal pressure on all sides gives, is 1.8 pC/N in size."]}, "run_times": {"this_property": ["r²SCAN+rVV10 finite-difference Γ-point phonons with their ground state (26 atoms, 24 k-points): 19 min on 16 vCPUs (Intel Xeon).", "r²SCAN DFPT permittivity and Born charges with their ground state (26 atoms, 24 k-points, further k-points of its own for the field's response): 90 s on 16 vCPUs (Intel Xeon).", "r²SCAN+rVV10 single point with Berry-phase polarisation, 9 runs (26 atoms, 3×3×3 k-mesh): 7 to 32 s each on 16 vCPUs, summing to 2.9 min.", "Together these used 6.3 vCPU-hours."]}}